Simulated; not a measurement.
{"formula": "FeRuP", "space_group": "Pnma", "property": "orbital make-up of the electronic states", "method": {"name": "r²SCAN, with Löwdin's projections of the states", "program": "our DFT code", "known_error": "In our tests on 61 crystals, our DFT code and VASP agreed within 0.05 eV on a centre and 1 point on a share nine times in ten, but another choice of orbitals often changes a share by 10 to 60% of itself, and typically moves a centre by 0.1 eV, or by 0.3 for an early metal's d and 0.7 for a metal's p."}, "notes": ["Our DFT code projects the states on free atoms' orbitals, made orthogonal by Löwdin's method, and our own script averages over energy, so counts and shares are approximate.", "A shell's centre is the mean energy of the middle 80% of its filled states, over all its element's atoms, and its marks are the means around their 10% and 90% points. Its count includes its share of the bonds, so a formally empty shell has one too.", "Energies are from the Fermi level, and states are counted down to −12 eV, or −17 for P 3p. A shell may have gaps between its marks, so its centre is a mean and needn't be a level. Weight in a distant band can pull a mark far out, and the centre too.", "Densities of states are of both spins, and are converged to about 5%, except beside narrow peaks and in dips. Those at the Fermi level are averaged over about 0.1 eV, so beside a steep edge they take in its tail.", "The rest of the states lies in shells that aren't named, such as most elements' outer s, or in no orbital, as between the atoms. Most metals' empty p shells aren't projected on, so their neighbours' counts and shares take in part of that weight.", "The remaining notes are on the crystal's structure and ground state.", "r²SCAN puts the magnetic metals Cr, Fe and Co too low in energy beside many of their compounds, so one that has been made can seem unstable, most of all where that element is among its competing phases.", "r²SCAN can give a metal moments that are too large, or that the real one lacks, and can choose the wrong order."], "caution": "The crystal's structure or ground state is in some doubt; see the notes after the results.", "structure": {"cell": {"a": 5.712, "b": 3.748, "c": 6.612}, "sites": [["Fe", "4c", 0.1401, 0.25, 0.0683], ["Ru", "4c", 0.0173, 0.25, 0.6676], ["P", "4c", 0.2577, 0.25, 0.3846]], "relaxed_in": "r²SCAN", "starting_structure": "a calculated one from the Open Quantum Materials Database"}, "values": {"filled_shells": {"Fe 3d": {"electrons_per_atom": 6.9, "centre_eV": -2.46, "lower_mark_eV": -5.3, "upper_mark_eV": -0.6}, "Ru 4d": {"electrons_per_atom": 7.3, "centre_eV": -2.93, "lower_mark_eV": -6.1, "upper_mark_eV": -0.7}, "P 3p": {"electrons_per_atom": 3.5, "centre_eV": -5.84, "lower_mark_eV": -7.6, "upper_mark_eV": -2.8}}, "states_at_the_fermi_level_per_eV_per_atom": 0.51, "mean_states_per_eV_per_atom_in_ranges_from_the_fermi_level": {"−1.5 to 0 eV": 0.96, "−0.3 to 0 eV": 0.73, "0 to 0.3 eV": 0.49, "0 to 1.5 eV": 0.62}, "shares_at_the_fermi_level_percent": {"Ru 4d": 45, "Fe 3d": 44, "P 3p": 6, "the rest": 6}, "states_at_the_fermi_level_per_eV_per_atom_of_its_element": {"Fe 3d": 0.68, "Ru 4d": 0.69, "P 3p": 0.087}}, "ground_state": {"method": "r²SCAN", "program": "our DFT code", "energy_above_hull_meV_per_atom": 33, "magnetic_order": "antiferromagnetic"}, "notes_on_the_results": {"notes": ["Within 1.5 eV of the Fermi level the density of states, per eV and atom and averaged over about 0.1 eV, is highest (1.25) at −1.35 eV. Within 1.5 eV of the Fermi level it is lowest (0.48) at the upper end of that range.", "The remaining notes are on the crystal's structure and ground state.", "In its magnetic order, a distortion strains the crystal by up to 0.7% and shifts atoms by up to 0.01 Å, which is averaged out in the structure that is given."]}, "run_times": {"this_property": ["Our DFT code, r²SCAN single point with density of states (24 atoms, 6×6×6 k-mesh, 1,200-point k-mesh for the density of states, spin-polarised): 5.7 min on 16 vCPUs (AMD EPYC)."]}}